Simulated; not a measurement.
{"formula": "Ce2CoIn8", "space_group": "P4/mmm", "property": "phonon-limited electrical resistivity", "method": {"name": "An attempt at harmonic phonons and their coupling to the electrons by linear response in r²SCAN, without spin–orbit coupling, and then at the Boltzmann equation, whose result our own script scales to the converged plasma energy", "program": "dft", "known_error": "In our tests it gave 0.35 to 1.6 times the measured resistivities of 37 compounds, and typically 0.85 times, but no crystal in those tests has f electrons among its bands."}, "notes": ["The remaining notes are on the crystal's structure and ground state.", "r²SCAN leaves the 4f electron of trivalent Ce at the Fermi level, which can make an insulator a metal. A partly filled 4f shell has several states in r²SCAN, and a calculation can end in one that is up to 0.1 eV per atom above the lowest.", "r²SCAN can give a metal moments that are too large, or that the real one lacks, and can choose the wrong order."], "caution": "Some of these results are doubtful; see the notes after them.", "values": {"resistivity_300K_microohm_cm": null}, "structure": {"cell": {"a": 4.657, "c": 12.237}, "sites": [["Ce", "2g", 0, 0, 0.3044], ["Co", "1a", 0, 0, 0], ["In", "2e", 0, 0.5, 0.5], ["In", "2h", 0.5, 0.5, 0.3064], ["In", "4i", 0, 0.5, 0.1174]], "relaxed_in": "r²SCAN", "starting_structure": "a measured one from the Crystallography Open Database"}, "ground_state": {"method": "r²SCAN", "program": "dft", "energy_above_hull_meV_per_atom": 0, "magnetic_order": "antiferromagnetic"}, "notes_on_the_results": {"notes": ["No value is given. The ground state has moments, which a run in PBEsol didn't keep, and this calculation is of the crystal without them.", "The run's numbers follow all the same. They may be far off.", "The DFT code relaxed the crystal again in r²SCAN, where its volume is 2.1% smaller. Linear response gave its harmonic phonons and their coupling to the electrons, on a mesh that stands for a supercell 12 Å wide. The electrons' smearing of 0.4 eV, with which the phonons were calculated, can hide a weak charge-density wave. For the sums over the Fermi surface, the phonons and their coupling were interpolated onto a much denser mesh.", "By the Boltzmann equation, phonons give a perfect crystal 31.0 μΩ cm at 300 K, as the inverse of its mean conductivity. It is 23.5 in the plane of a and b, and 83.8 along c.", "Carriers, in r²SCAN: a plasma energy of 2.83 eV, 1.21 states per eV per atom at the Fermi level, and a root mean square speed of 0.24 × 10⁶ m/s. The plasma energy is a root mean square over directions. It is 3.27 in the plane of a and b, and 1.63 along c.", "Scattering: λ = 0.17, and λ_tr = 0.23 with each collision counted by how much it turns the current. Half of λ_tr comes from phonons under 12.0 meV. The lifetime, by Drude's formula, is 19.7 fs.", "In μΩ cm, the resistivity is 1207 λ_tr over the square of the plasma energy in eV, times 0.98 for how fully 300 K excites the phonons, and times 0.92 for the rest: the current favours the states that scatter least, and the bands change within kT of the Fermi level. With only the temperature and the phonons' excitation changed, as in Ziman's formula, it rises by 0.348% per K at 300 K, and falls to 5.99 μΩ cm at 77 K, where that formula errs high. Half of the resistivity at 77 K comes from phonons under 11.0 meV.", "The mean free path, weighted by the current, is 6.02 nm. A square wire 8 nm wide along a, the best of three directions at right angles, would have 36.8 μΩ cm, if its walls scatter every electron diffusely. Wires in other directions may differ: in our two tests on cubic metals, they gave up to 7% more in NiAl, and about twice as much in ReO₃.", "By Drude's formula, the resistivity is scaled from the plasma energy on the Fermi surface's mesh to the converged one. The mean free path isn't scaled, and its change with the mesh isn't given. With an eighth of the points on the mesh for the Fermi surface, the resistivity comes out within 1%, and the wire's differs by 1%. The density of states on the mesh for the Fermi surface is 5% below the converged one, so λ is probably about as much too low. The figure that is given for the states at the Fermi level is the converged one, and not the mesh's. The phonons' own mesh wasn't refined. The phonons were calculated directly at none of the wavevectors that would double the primitive cell, so an instability there could be missed.", "Spin fluctuations are left out, and if they are strong here they would add to the resistivity. r²SCAN treats the f electrons of Ce as ordinary band electrons, which is wrong where they are nearly localised. Their repulsion, which is left out, makes them heavier and scatters the carriers, so the real resistivity may be several times higher. Spin–orbit coupling is left out, which may matter with Ce."]}, "run_times": {"this_property": ["r²SCAN single point, 2 runs (11 atoms): 5 s (32 k-points) and 12 s (324 k-points) on 4 vCPUs (AMD EPYC).", "r²SCAN relaxation (11 atoms, 144 k-points, 5 steps): 15 s on 16 vCPUs (Intel Xeon).", "r²SCAN DFPT electron–phonon coupling with its ground state, Boltzmann resistivity and Eliashberg equations (11 atoms, 243 k-points, 9-point q-mesh, 4,608-point fine k- and q-mesh): 30 min on 60 vCPUs (AMD EPYC).", "Together these used 30 vCPU-hours."]}}